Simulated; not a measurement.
{"formula": "RbGe2SbCl8", "space_group": "P-1", "property": "Bader charges", "method": {"name": "r²SCAN+rVV10, with Bader's analysis of the density", "program": "our DFT code", "known_error": "In our tests on over 100 crystals, our DFT code's and VASP's mean charges of an element differed by 0.01 e in the median, and by about 0.3 e at most, in perchlorates, where our DFT code's match a calculation with all the electrons."}, "notes": ["A Bader charge is not an oxidation state: in a salt it's usually smaller, and in an alloy it also counts how the atoms share the space.", "Our own script averages the atoms' charges, and gives any maximum of the density on a bond between two like atoms of a non-metal or metalloid to those atoms.", "The values leave out spin–orbit coupling.", "The remaining notes are on the crystal's structure and ground state.", "The gap of a halide in r²SCAN+rVV10 is typically 25 to 35% too narrow, by our tests."], "caution": "The crystal's structure or ground state is in some doubt; see the notes after the results.", "structure": {"cell": {"a": 5.961, "b": 7.209, "c": 8.272, "alpha": 88.54, "beta": 104.16, "gamma": 97.74}, "sites": [["Rb", "1a", 0, 0, 0], ["Ge", "2i", 0.4614, 0.617, 0.2614], ["Sb", "1b", 0, 0, 0.5], ["Cl", "2i", 0.223, 0.2444, 0.3398], ["Cl", "2i", 0.1349, 0.7136, 0.3599], ["Cl", "2i", 0.3764, 0.0436, 0.7601], ["Cl", "2i", 0.2661, 0.6205, -0.0085]], "relaxed_in": "r²SCAN+rVV10", "starting_structure": "a calculated one from the Alexandria database"}, "values": {"mean_charges_e": {"Rb": 0.88, "Ge": 1.18, "Sb": 1.69, "Cl": -0.62}, "mean_basin_volumes_Å3": {"Rb": 27.2, "Ge": 21.0, "Sb": 18.6, "Cl": 31.3}}, "ground_state": {"method": "r²SCAN+rVV10", "program": "our DFT code", "energy_above_hull_meV_per_atom": 71, "magnetic_order": "none"}, "notes_on_the_results": {"notes": ["The remaining notes are on the crystal's structure and ground state.", "The crystal's relaxation moved far from the starting structure."]}, "run_times": {"this_property": ["Our DFT code, r²SCAN+rVV10 single point with Bader charges (12 atoms, 120 k-points): 16 s on 16 vCPUs (Intel Xeon)."]}}